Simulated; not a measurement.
{"formula": "Re2O3Cl7", "space_group": "P2_1/c", "property": "Bader charges", "method": {"name": "r²SCAN+rVV10, with Bader's analysis of the density", "program": "our DFT code", "known_error": "In our tests on over 100 crystals, our DFT code's and VASP's mean charges of an element differed by 0.01 e in the median, and by about 0.3 e at most, in perchlorates, where our DFT code's match a calculation with all the electrons."}, "notes": ["Sites are numbered by element in the order of the structure's list, and are given only where an element's atoms differ by 0.05 e or more.", "A Bader charge is not an oxidation state: in a salt it's usually smaller, and in an alloy it also counts how the atoms share the space.", "Our own script averages the atoms' charges, and gives any maximum of the density on a bond between two like atoms of a non-metal or metalloid to those atoms.", "The values leave out spin–orbit coupling.", "The remaining notes are on the crystal's structure and ground state.", "r²SCAN+rVV10 can choose the wrong magnetic order, or give one to a crystal that really has none."], "caution": "The crystal's structure or ground state is in some doubt; see the notes after the results.", "values": {"mean_charges_e": {"Re": 2.49, "O": -0.71, "Cl": -0.41}, "charges_of_unlike_sites_e": {"Re1": 2.35, "Re2": 2.62, "O1": -0.65, "O2": -0.83, "O3": -0.64, "Cl1": -0.34, "Cl2": -0.52, "Cl3": -0.4, "Cl4": -0.41, "Cl5": -0.41, "Cl6": -0.41, "Cl7": -0.35}, "mean_basin_volumes_Å3": {"Re": 11.2, "O": 15.4, "Cl": 27.9}}, "structure": {"cell": {"a": 6.176, "b": 10.707, "c": 16.671, "beta": 105.79}, "sites": [["Re", "4e", 0.0229, 0.0877, 0.1934], ["Re", "4e", 0.1713, 0.1624, 0.5354], ["O", "4e", 0.0291, 0.0231, 0.7451], ["O", "4e", 0.0992, 0.2383, 0.1047], ["O", "4e", 0.3903, 0.23, 0.5115], ["Cl", "4e", 0.1016, 0.7318, 0.0747], ["Cl", "4e", 0.177, 0.5211, 0.945], ["Cl", "4e", 0.2025, 0.5258, 0.4336], ["Cl", "4e", 0.2486, 0.7297, 0.3], ["Cl", "4e", 0.2755, 0.2117, 0.2866], ["Cl", "4e", 0.3237, 0.5011, 0.6586], ["Cl", "4e", 0.3658, 0.0335, 0.6369]], "relaxed_in": "r²SCAN+rVV10", "starting_structure": "a calculated one from the Materials Project"}, "ground_state": {"method": "r²SCAN+rVV10", "program": "our DFT code", "energy_above_hull_meV_per_atom": 0, "magnetic_order": "antiferromagnetic"}, "notes_on_the_results": {"notes": ["The remaining notes are on the crystal's structure and ground state.", "Where a spin is spread over several atoms, as here, the gap in r²SCAN+rVV10 was typically about half of HSE06's in our tests."]}, "run_times": {"this_property": ["Our DFT code, r²SCAN+rVV10 single point with Bader charges (48 atoms, 40 k-points, spin-polarised): 3.0 min on 16 vCPUs (AMD EPYC)."]}}